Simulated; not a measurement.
{"material": "amorphous SiO₂/largely crystalline HfO₂ with an oxide layer of 75% Ti and 25% Eu", "family": "dipole layers between amorphous silica and largely crystalline hafnia", "design": {"dopant": "Eu", "codopant": "Ti", "share": 75}, "added_cations_1e14_per_cm2": {"Eu": 1.81, "Ti": 5.44}, "method": "Learned potentials made this structure. NEP89 quenched the two films, and PET-MAD relaxed them, and then, with every mass set to 25 u, melted the middle of the stack at 5000 K, held it at 3200 K for 4.5 ps, cooled it to 1400 K in 9 ps and then to 100 K, and relaxed it. r²SCAN in VASP at 420 eV (PAW, Γ point, dipole correction) then relaxed it for up to 12 steps, towards 0.12 eV/Å. Atoms tagged 0 stayed where the potentials put them, and those tagged 2 moved as one body. A threshold shift is the vacuum step of a blank, which is the same stack with a layer of HfO₂, less this stack's. The learned potential is poor for open 4f shells, so it melted Y in place of Eu, and only the DFT relaxation tells the two apart. There Eu is trivalent, with its 4f electrons held in the core, so their levels are left out of the gap. Our DFT code has no PAW file of Eu, Gd or Yb with 4f in the core, so VASP calculated these cells. The undoped ones are our DFT code's.", "check_against_measurements": "This method missed its check: for six elements, differences between mean shifts were 0.32 V off, where 0.25 was allowed and predicting no change gives 0.44. That supports a large change's direction, and not its size. The other quantities are unchecked. No measured shift was compared for Eu. Measured with Ti alone, in other stacks: about +0.25 V for 1 nm of its oxide (Maeng et al., Applied Physics Letters 96, 082905, 2010).", "limits": "There is no silicon channel, gate metal or fixed charge, and the layer was put at the interface by hand. The potentials have no explicit long-range electrostatics. PET-MAD's energies favour large dipoles more than r²SCAN's do, so it probably exaggerates differences between layers. The slab's free faces can set its gap. The melt's height is fixed by an assumed volume for each oxide, which the added thickness mostly repeats.", "note": "This is one small glass. Its step scatters from glass to glass by 0.6 to 1.2 V, depending on the layer, so only the mean of many is a prediction. A state's shares are of its weight inside VASP's PAW spheres, and another division would give other shares.", "zero_of_the_shifts": "The blank only adds HfO₂ to HfO₂, which should shift nothing, yet its vacuum step lies 0.26 ± 0.05 V from that of the stack with no layer, for an unknown cause. So the zero of these shifts is unsure by about that much, and those from the blank were mostly more negative than the measured ones. This layer's mean shift is negative from the blank and positive from the stack with no layer, so the calculation doesn't show which way it moves a threshold.", "threshold_shift_of_all_cells_V": {"mean": -0.197, "standard_error": 0.057, "cells": 125, "mean_from_the_stack_with_no_layer": 0.061}, "r2SCAN": {"vacuum_step_hafnia_less_silica_eV": -1.471, "slab_gap_eV": 3.277, "highest_filled_state_shares": {"O": 0.92, "Si": 0.0, "Hf": 0.06, "Eu": 0.0, "Ti": 0.02}, "lowest_empty_state_shares": {"O": 0.09, "Si": 0.0, "Hf": 0.05, "Eu": 0.0, "Ti": 0.85}, "threshold_shift_V": -0.224, "largest_force_left_eV_per_angstrom": 0.085, "dopants": {"Eu": {"effective_coordination_number": 6.62, "oxygen_bond_angstrom": 2.346, "share_of_its_oxygens_on_Si": 0.33, "share_of_its_oxygens_on_Hf": 0.83}, "Ti": {"effective_coordination_number": 4.88, "oxygen_bond_angstrom": 1.901, "share_of_its_oxygens_on_Si": 0.29, "share_of_its_oxygens_on_Hf": 0.71}}, "Si_O_Si_bridges": 42, "oxygens_on_one_Si": 13, "O_O_bonds": 0}, "structure_from_the_learned_potentials": {"cell_angstrom": [10.5, 10.5, 29.0], "elements": "O O O O O Si Si O O O O O O O Si O O Si O O O Si Si Si Si O O Si O O O Si O Si O O O O O O O Si O O O Si O Si O O Si Si O O Si O Si O O Si Si O O O Si O Si O O Si O Si O O O O Hf Hf O Hf Hf O O O O O O O O Hf O O Hf Hf O Hf O Hf Hf O O O Hf O Hf Hf O Hf O Hf O O O O Hf O Hf Hf O Hf O Hf O Hf O O O O O O O O O O O O O O O Hf Hf Hf O O O O O O O Eu Eu Ti O O Ti O O O Ti Ti O O O O O Ti Ti", "tags": "00010000110000011110000101110100111110010010011010111110110100111001111021121221221111122221212221111121122211212212122211121112221211222121211211111111111111111111111", "positions_angstrom": [[8.595, 2.858, 5.252], [7.49, 2.323, 7.562], [4.572, 2.184, 7.846], [4.697, 6.143, 20.063], [8.938, 7.068, 8.503], [7.246, 3.088, 6.153], [4.482, 1.883, 6.257], [7.182, 4.684, 6.436], [8.158, 3.494, 12.22], [3.473, 0.243, 9.881], [0.291, 10.341, 7.916], [3.583, 8.041, 5.8], [9.866, 8.601, 6.21], [5.073, 6.066, 6.364], [10.054, 2.414, 5.854], [10.431, 4.342, 11.505], [0.978, 6.4, 12.794], [4.141, 3.016, 9.253], [2.698, 2.552, 9.952], [5.875, 2.416, 5.573], [7.478, 7.368, 6.402], [3.532, 6.531, 6.404], [8.811, 2.454, 8.484], [5.92, 9.008, 10.969], [6.568, 6.095, 6.939], [8.765, 3.661, 9.54], [1.961, 8.756, 10.49], [2.754, 1.249, 10.886], [2.935, 6.519, 7.925], [3.847, 4.619, 9.278], [10.207, 0.818, 5.516], [3.209, 9.513, 6.388], [1.329, 0.672, 11.392], [0.376, 9.242, 14.384], [0.49, 0.261, 14.968], [3.881, 1.37, 12.058], [8.977, 1.134, 9.387], [2.65, 5.409, 5.59], [6.499, 6.269, 8.56], [5.345, 2.617, 10.307], [4.184, 0.282, 6.012], [2.167, 3.931, 6.131], [1.476, 5.757, 10.096], [8.343, 9.506, 8.029], [10.048, 2.59, 7.464], [7.689, 6.787, 9.578], [7.065, 3.799, 14.741], [9.527, 10.202, 8.926], [8.192, 5.779, 10.76], [0.786, 3.398, 5.428], [3.693, 4.784, 13.312], [0.783, 9.614, 11.257], [9.987, 9.475, 10.29], [4.571, 8.426, 10.216], [1.235, 5.282, 11.669], [2.064, 4.099, 7.766], [3.276, 9.192, 9.597], [6.327, 1.624, 12.752], [1.741, 9.798, 5.792], [8.88, 4.306, 11.02], [8.673, 8.107, 7.234], [3.147, 9.31, 7.99], [0.299, 9.241, 12.749], [5.921, 8.971, 12.6], [8.747, 7.304, 15.534], [3.262, 2.797, 5.727], [2.335, 5.307, 8.836], [7.14, 8.109, 10.357], [6.026, 0.106, 10.661], [5.429, 1.427, 11.432], [8.566, 5.932, 14.536], [0.245, 10.005, 6.326], [3.929, 2.704, 23.681], [5.077, 2.662, 20.024], [5.26, 9.618, 15.491], [1.487, 2.704, 23.742], [8.996, 0.831, 19.468], [2.636, 4.453, 23.316], [9.136, 7.953, 21.727], [8.857, 8.005, 19.654], [0.048, 6.202, 22.217], [9.177, 9.708, 23.678], [1.998, 4.903, 18.962], [10.351, 2.784, 19.83], [0.837, 4.488, 14.793], [5.005, 9.757, 20.083], [2.798, 10.319, 17.798], [9.176, 2.708, 23.68], [6.735, 2.705, 23.735], [2.635, 0.953, 23.315], [6.416, 0.956, 21.917], [7.871, 9.704, 19.49], [7.882, 4.455, 23.309], [3.749, 4.292, 19.667], [1.487, 9.702, 23.74], [0.05, 2.705, 22.212], [9.139, 0.961, 21.724], [9.336, 0.863, 16.121], [3.749, 0.816, 19.548], [4.994, 1.268, 17.795], [2.242, 6.118, 16.585], [1.489, 8.205, 14.842], [2.636, 7.952, 23.318], [2.5, 3.299, 16.912], [0.8, 6.42, 18.003], [5.298, 6.206, 22.207], [6.412, 4.456, 21.918], [7.883, 7.954, 23.31], [5.54, 5.774, 15.93], [6.47, 2.657, 18.353], [3.888, 0.956, 21.73], [4.902, 4.413, 17.962], [6.736, 6.206, 23.733], [3.929, 9.708, 23.687], [6.35, 6.234, 17.89], [3.887, 7.959, 21.73], [3.954, 8.078, 19.602], [7.885, 0.956, 23.307], [1.164, 0.954, 21.926], [0.051, 9.703, 22.211], [10.22, 6.192, 20.039], [8.896, 4.491, 19.575], [10.205, 4.629, 17.987], [5.298, 2.705, 22.208], [7.56, 4.311, 17.844], [9.303, 2.386, 14.688], [10.337, 9.722, 20.169], [1.162, 4.456, 21.93], [1.489, 6.203, 23.748], [3.932, 6.206, 23.684], [10.263, 8.155, 18.223], [6.737, 9.706, 23.735], [10.331, 0.255, 17.943], [7.784, 2.642, 19.847], [9.134, 4.461, 21.725], [3.885, 4.459, 21.728], [9.177, 6.204, 23.689], [0.126, 2.458, 16.787], [1.164, 7.949, 21.929], [3.645, 4.805, 16.198], [5.298, 9.706, 22.212], [6.542, 5.743, 14.26], [10.258, 6.543, 16.085], [6.414, 7.956, 21.918], [7.703, 0.435, 14.735], [3.209, 5.997, 14.318], [2.603, 4.485, 12.144], [7.925, 7.109, 16.964], [5.142, 7.752, 18.058], [9.383, 4.304, 15.882], [1.635, 2.384, 15.038], [1.172, 9.511, 18.763], [5.202, 5.176, 12.882], [2.394, 9.866, 20.121], [1.139, 3.205, 18.332], [2.152, 7.778, 18.762], [7.188, 7.802, 14.661], [7.65, 6.309, 19.541], [4.11, 0.182, 16.486], [6.546, 9.5, 14.284], [3.304, 1.031, 15.276], [3.655, 3.618, 14.474], [2.518, 2.483, 19.453], [9.443, 8.777, 15.118], [7.958, 1.413, 17.594], [1.341, 6.32, 14.671], [7.683, 2.469, 13.681]]}, "structure_after_r2SCAN": {"cell_angstrom": [10.5, 10.5, 29.0], "elements": "O O O O O Si Si O O O O O O O Si O O Si O O O Si Si Si Si O O Si O O O Si O Si O O O O O O O Si O O O Si O Si O O Si Si O O Si O Si O O Si Si O O O Si O Si O O Si O Si O O O O Hf Hf O Hf Hf O O O O O O O O Hf O O Hf Hf O Hf O Hf Hf O O O Hf O Hf Hf O Hf O Hf O O O O Hf O Hf Hf O Hf O Hf O Hf O O O O O O O O O O O O O O O Hf Hf Hf O O O O O O O Eu Eu Ti O O Ti O O O Ti Ti O O O O O Ti Ti", "tags": "00010000110000011110000101110100111110010010011010111110110100111001111021121221221111122221212221111121122211212212122211121112221211222121211211111111111111111111111", "positions_angstrom": [[8.595, 2.858, 5.252], [7.49, 2.323, 7.562], [4.572, 2.184, 7.846], [4.751, 6.062, 19.705], [8.938, 7.068, 8.503], [7.246, 3.088, 6.153], [4.482, 1.883, 6.257], [7.182, 4.684, 6.436], [8.089, 3.403, 12.027], [3.468, 0.179, 9.901], [0.291, 10.341, 7.916], [3.583, 8.041, 5.8], [9.866, 8.601, 6.21], [5.073, 6.066, 6.364], [10.054, 2.414, 5.854], [10.396, 4.342, 11.486], [1.006, 6.455, 12.654], [4.102, 3.005, 9.233], [2.639, 2.491, 9.854], [5.875, 2.416, 5.573], [7.478, 7.368, 6.402], [3.532, 6.531, 6.404], [8.811, 2.454, 8.484], [5.894, 8.984, 10.882], [6.568, 6.095, 6.939], [8.782, 3.724, 9.452], [1.949, 8.69, 10.438], [2.69, 1.213, 10.82], [2.935, 6.519, 7.925], [3.817, 4.611, 9.314], [10.207, 0.818, 5.516], [3.209, 9.513, 6.388], [1.272, 0.615, 11.315], [0.444, 9.188, 14.26], [0.572, 0.226, 14.752], [3.785, 1.376, 12.016], [8.995, 1.144, 9.404], [2.65, 5.409, 5.59], [6.499, 6.269, 8.56], [5.281, 2.605, 10.307], [4.184, 0.282, 6.012], [2.167, 3.931, 6.131], [1.392, 5.764, 10.017], [8.343, 9.506, 8.029], [10.048, 2.59, 7.464], [7.69, 6.792, 9.564], [7.143, 3.788, 14.532], [9.527, 10.202, 8.926], [8.18, 5.792, 10.76], [0.786, 3.398, 5.428], [3.766, 4.795, 13.06], [0.767, 9.54, 11.185], [9.959, 9.41, 10.249], [4.575, 8.363, 10.13], [1.207, 5.284, 11.585], [2.064, 4.099, 7.766], [3.267, 9.137, 9.573], [6.229, 1.538, 12.728], [1.741, 9.798, 5.792], [8.866, 4.311, 10.947], [8.673, 8.107, 7.234], [3.147, 9.31, 7.99], [0.284, 9.131, 12.65], [5.842, 8.882, 12.498], [8.794, 7.274, 15.322], [3.262, 2.797, 5.727], [2.335, 5.307, 8.836], [7.156, 8.13, 10.313], [5.978, 0.088, 10.617], [5.344, 1.391, 11.399], [8.626, 5.942, 14.261], [0.245, 10.005, 6.326], [3.933, 2.629, 23.32], [5.104, 2.589, 19.693], [5.31, 9.497, 15.315], [1.491, 2.628, 23.38], [9.023, 0.762, 19.148], [2.641, 4.377, 22.954], [9.141, 7.877, 21.366], [8.876, 7.938, 19.293], [0.052, 6.127, 21.856], [9.182, 9.632, 23.316], [2.03, 4.833, 18.69], [10.375, 2.699, 19.514], [0.9, 4.471, 14.515], [5.02, 9.683, 19.733], [2.833, 10.264, 17.492], [9.181, 2.632, 23.318], [6.74, 2.629, 23.373], [2.64, 0.877, 22.953], [6.42, 0.88, 21.555], [7.91, 9.636, 19.11], [7.887, 4.379, 22.947], [3.778, 4.204, 19.33], [1.491, 9.626, 23.379], [0.054, 2.629, 21.85], [9.143, 0.886, 21.362], [9.393, 0.789, 15.849], [3.777, 0.747, 19.222], [5.041, 1.215, 17.497], [2.301, 6.033, 16.342], [1.58, 8.194, 14.739], [2.64, 7.876, 22.956], [2.55, 3.275, 16.601], [0.85, 6.346, 17.747], [5.302, 6.13, 21.846], [6.416, 4.38, 21.556], [7.887, 7.878, 22.948], [5.622, 5.734, 15.652], [6.514, 2.59, 18.048], [3.893, 0.88, 21.368], [4.952, 4.34, 17.647], [6.74, 6.13, 23.371], [3.933, 9.632, 23.325], [6.369, 6.146, 17.629], [3.892, 7.883, 21.369], [3.997, 8.001, 19.257], [7.89, 0.88, 22.945], [1.169, 0.878, 21.564], [0.056, 9.627, 21.849], [10.248, 6.133, 19.698], [8.917, 4.424, 19.251], [10.248, 4.554, 17.696], [5.303, 2.629, 21.847], [7.59, 4.25, 17.559], [9.358, 2.29, 14.392], [10.34, 9.643, 19.831], [1.167, 4.38, 21.568], [1.493, 6.127, 23.386], [3.936, 6.13, 23.322], [10.313, 8.085, 17.907], [6.741, 9.63, 23.374], [10.362, 0.191, 17.636], [7.809, 2.573, 19.54], [9.138, 4.385, 21.363], [3.889, 4.383, 21.366], [9.182, 6.128, 23.327], [0.182, 2.383, 16.484], [1.168, 7.874, 21.567], [3.726, 4.755, 15.909], [5.302, 9.63, 21.85], [6.613, 5.728, 13.994], [10.306, 6.492, 15.845], [6.418, 7.88, 21.557], [7.756, 0.383, 14.525], [3.285, 5.984, 14.093], [2.593, 4.478, 11.977], [7.98, 7.046, 16.752], [5.166, 7.666, 17.724], [9.383, 4.243, 15.596], [1.709, 2.336, 14.672], [1.208, 9.441, 18.437], [5.267, 5.203, 12.612], [2.411, 9.813, 19.803], [1.172, 3.129, 18.002], [2.199, 7.713, 18.447], [7.261, 7.775, 14.452], [7.682, 6.224, 19.257], [4.161, 0.122, 16.212], [6.584, 9.462, 14.1], [3.439, 1.006, 14.962], [3.787, 3.609, 14.201], [2.572, 2.408, 19.107], [9.504, 8.771, 15.002], [8.021, 1.388, 17.286], [1.41, 6.297, 14.511], [7.685, 2.381, 13.507]]}, "run_times": ["melt and quench of 2 cells with the learned potential PET-MAD, 64 runs (167 atoms): 2,162 to 5,588 s each on 4 vCPUs (AMD EPYC, Intel Xeon).", "r²SCAN relaxation in VASP, 128 runs (167 atoms): 905 to 18,581 s each on 16 vCPUs (AMD EPYC, Intel Xeon).", "HSE06 single point in VASP, 4 runs (167 atoms): 1,545 to 2,309 s each on 16 vCPUs (AMD EPYC)."]}